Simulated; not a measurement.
{"formula": "Sr4As2Se", "space_group": "Fd-3m", "property": "band gap under pressure", "method": {"name": "r²SCAN+rVV10, from cells of slightly less and more volume with the shape and atoms relaxed, at 0 K", "program": "dft", "known_error": "In our tests of r²SCAN on nine mostly stiff crystals without moments, the gap's dE/d ln V was on average 1.0 eV from the measured one and its dE/dP 7 meV per GPa, though a soft crystal's error per GPa can be many times that."}, "notes": ["The remaining notes are on the crystal's structure and ground state.", "The gap in r²SCAN+rVV10 is typically 20 to 30% too narrow, by our tests."], "caution": "Some of these results are doubtful; see the notes after them.", "values": {"gap_slope_with_pressure_meV_per_GPa": -9.5, "gap_slope_with_log_volume_eV": 0.31, "least_direct_gap_slope_with_log_volume_eV": 0.31, "hydrostatic_bulk_modulus_GPa": 32.6}, "structure": {"origin_choice": 2, "cell": {"a": 12.915}, "sites": [["Sr", "32e", 0.2375, 0.2375, 0.2375], ["As", "16c", 0, 0, 0], ["Se", "8b", 0.375, 0.375, 0.375]], "relaxed_in": "r²SCAN+rVV10", "starting_structure": "a calculated one from the Alexandria database"}, "ground_state": {"method": "r²SCAN+rVV10", "program": "dft", "energy_above_hull_meV_per_atom": 127, "band_gap_eV": 1.18, "magnetic_order": "none"}, "notes_on_the_results": {"notes": ["With 2% less and more volume (steps of 0.02 in ln V), and the shape and atoms relaxed, the pressure changes by +0.68 and −0.63 GPa, which is a bulk modulus of 32.6 GPa.", "The r²SCAN+rVV10 gap changes by −7 meV when squeezed and by +5 meV when stretched, so dE/d ln V is 0.31 eV and dE/dP is −9.5 meV per GPa.", "The gap stays direct, so the least direct gap has nearly the same slope.", "A slope of under 1 eV in the volume is within the method's error, so even its sign is unsure."]}, "run_times": {"this_property": ["r²SCAN+rVV10 relaxation in a fixed cell, 3 runs (14 atoms, 4×4×4 k-mesh): from 9 s (1 step) to 11 s (3 steps) on 16 vCPUs (AMD EPYC), summing to 31 s.", "r²SCAN+rVV10 single point with band energies, 3 runs (14 atoms, 16 k-points, bands at 8 k-points): 15 to 16 s each on 4 vCPUs (AMD EPYC), summing to 47 s.", "Together these used 11 vCPU-minutes."]}}